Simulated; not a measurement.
{"material": "amorphous Al₈₂Hf₁₈ oxide", "family": "amorphous high-κ oxides", "design": {"base": "Al", "second": "Hf", "second_percent": 18, "third": null, "third_percent": 0, "fourth": null, "fourth_percent": 0, "nitrogen": 0}, "nominal_atomic_percent": {"Al": 31.66, "Hf": 6.95, "O": 61.39}, "method": "One cell of this glass, which learned potentials quenched from the melt and DFT then relaxed. One cell's values scatter about the glass's. Springs kept the hot anions from pairing. So fast a quench leaves more disorder than a real glass has, and the composition may really crystallise or unmix. VASP then calculated the cells in r²SCAN+rVV10 at one k-point, without spin. A cell counts as relaxed if no force is over 0.15 eV/Å. A learned potential proposes how the ions follow a strain or a field, and directions in which it slides are pinned. That can leave one cell's modulus a fifth too high. The moduli are Voigt's averages, an upper bound. Neighbours are counted within 1.32 times the cation's usual distance to its three nearest anions, and their means are over the cations. The mean bond length averages each kind of bond's median. The formation energy is from the elements' crystals and molecules, whose runs had their own cutoff and k-meshes, with no correction. The electrons' responses are plain r²SCAN's. The spectrum is of independent electrons on a finer mesh, with the empty bands raised by HSE06's shift. Tauc's line is fitted where α is 30,000 to 200,000 per cm, and no gap is given where it ends well below the cells' lowest transitions. The index is at 633 nm, from ε∞ in a finite field, with that spectrum's dispersion.", "check_against_measurements": {"summary": "Against measurements on dense films and bulk glasses of oxides and oxynitrides, this method's mean error, and its root-mean-square error in a change, were: density 1% low and 5% (45 cases); Young's modulus 18% low and 21% (29 cases); index 1% high and 3% (34 cases); dielectric constant κ 3% low and 37% (76 cases); Tauc gap 13% low and 23% (31 cases, and 1 with no value). Over amorphous materials of all sorts, they were 1% high and 2% for 50 bond lengths, and 1% high and 13% for 53 coordination numbers. No formation energy or thermal conductivity was compared.", "properties": {"density": {"bar": "met", "least_change_taken_as_resolved": "12%"}, "Young's modulus": {"bar": "missed, with an error in a change of 21% (23% among films), against a bar of 11% and 64% for predicting no change", "least_change_taken_as_resolved": "26%"}, "refractive index": {"bar": "missed, with an error in a change of 4.1% among films, against a bar of 3.5% and 19% for predicting no change", "least_change_taken_as_resolved": "7%"}, "dielectric constant κ": {"bar": "missed, with an error in a change of 37% (45% among films), against a bar of 15% and 90% for predicting no change", "least_change_taken_as_resolved": "57%"}, "Tauc gap": {"bar": "missed, with an error in a change of 23%, against a bar of 9% and 39% for predicting no change", "least_change_taken_as_resolved": "26%"}, "mean bond length": {"bar": "missed, with an error in a change of 2.7% among films, against a bar of 2% and 22% for predicting no change", "least_change_taken_as_resolved": "4%"}, "mean coordination number": {"bar": "missed, with an error in a change of 13% (15% among films), against a bar of 10% and 69% for predicting no change", "least_change_taken_as_resolved": "17%"}}}, "atoms_in_the_cell": {"Al": 32, "Hf": 7, "O": 62}, "density_g_per_cm3": 4.54, "youngs_modulus_gpa": 168.078, "mean_coordination": 4.821, "mean_bond_length_angstrom": 1.871, "formation_energy_ev_per_atom": -3.332, "static_dielectric_constant": 10.174, "refractive_index": 1.757, "tauc_gap_ev": 5.925, "bulk_modulus_gpa": 136.347, "shear_modulus_gpa": 64.918, "electronic_dielectric_constant": 3.031, "hse06_gap_between_levels_at_gamma_ev": 5.648, "failures": [], "structure_from_the_learned_potential": {"cubic_cell_side_angstrom": 10.442, "positions_angstrom": {"Al": [[1.02, 6.376, 10.029], [7.701, 9.773, 4.111], [8.782, 5.365, 8.55], [1.35, 4.131, 4.19], [4.754, 8.269, 2.733], [3.892, 4.525, 9.435], [8.508, 10.352, 8.919], [0.759, 3.559, 9.232], [9.672, 3.474, 6.417], [1.417, 9.228, 9.914], [1.393, 9.755, 2.636], [0.993, 7.13, 7.248], [5.691, 8.603, 5.253], [7.932, 7.179, 3.108], [9.042, 2.296, 0.385], [7.134, 3.326, 2.581], [9.392, 9.915, 1.632], [8.676, 8.793, 6.807], [2.463, 8.636, 5.044], [4.073, 6.758, 7.062], [5.969, 5.651, 4.867], [4.173, 3.536, 4.721], [4.098, 7.255, 10.204], [7.523, 8.019, 0.003], [6.936, 2.642, 8.312], [2.456, 4.309, 7.162], [4.349, 10.025, 0.241], [9.282, 6.019, 5.271], [3.916, 1.728, 9.083], [5.587, 9.063, 8.407], [4.551, 0.738, 6.681], [0.823, 6.788, 2.793]], "Hf": [[2.197, 2.347, 1.52], [9.779, 1.736, 3.755], [6.974, 5.175, 0.307], [6.868, 2.052, 5.3], [0.98, 0.819, 7.115], [3.963, 5.112, 2.157], [4.557, 0.87, 3.301]], "O": [[5.024, 9.483, 6.703], [5.439, 6.935, 5.984], [7.41, 9.109, 8.16], [8.226, 3.099, 3.93], [6.142, 1.956, 2.943], [9.711, 6.835, 3.641], [7.918, 6.64, 9.387], [0.587, 6.95, 1.12], [8.097, 3.605, 1.115], [0.661, 9.659, 1.034], [2.529, 7.414, 6.324], [5.127, 3.041, 9.136], [1.172, 0.181, 8.956], [1.739, 9.993, 5.818], [2.74, 6.033, 9.861], [8.972, 1.195, 1.721], [8.379, 0.72, 4.841], [2.565, 3.763, 5.485], [0.873, 2.884, 3.004], [3.176, 3.888, 0.729], [7.594, 4.152, 9.06], [4.472, 7.662, 8.464], [4.465, 1.711, 5.173], [1.193, 5.43, 7.415], [10.362, 4.584, 5.062], [8.233, 8.981, 2.657], [4.973, 0.171, 9.127], [7.657, 5.905, 4.443], [2.494, 3.455, 8.793], [10.346, 10.307, 3.305], [3.133, 1.319, 7.515], [9.887, 7.513, 6.421], [9.539, 10.203, 7.453], [10.287, 5.073, 9.551], [0.17, 2.802, 7.81], [4.892, 9.832, 1.911], [8.062, 2.743, 6.766], [8.126, 1.571, 9.407], [5.8, 8.496, 10.288], [3.641, 2.969, 3.048], [6.05, 10.311, 4.407], [3.391, 1.194, 0.283], [6.161, 7.687, 3.572], [4.075, 7.071, 1.68], [1.917, 5.401, 3.091], [3.082, 8.825, 10.406], [6.07, 1.514, 7.158], [5.991, 4.604, 2.098], [0.135, 2.041, 5.547], [5.105, 5.616, 10.251], [0.409, 2.616, 0.248], [4.039, 8.854, 4.287], [4.364, 5.316, 4.107], [8.909, 5.16, 6.862], [3.977, 5.085, 7.571], [0.862, 7.797, 8.916], [2.567, 0.6, 2.698], [1.697, 8.233, 3.466], [8.646, 9.412, 0.01], [5.865, 3.876, 5.286], [7.612, 8.617, 5.447], [7.602, 6.807, 1.377]]}}, "structure_relaxed_by_dft": {"cubic_cell_side_angstrom": 10.433, "positions_angstrom": {"Al": [[1.013, 6.373, 10.026], [7.69, 9.765, 4.108], [8.768, 5.365, 8.539], [1.35, 4.12, 4.183], [4.757, 8.271, 2.727], [3.887, 4.523, 9.431], [8.511, 10.341, 8.909], [0.759, 3.557, 9.23], [9.662, 3.472, 6.404], [1.416, 9.228, 9.904], [1.393, 9.738, 2.635], [0.993, 7.125, 7.241], [5.685, 8.592, 5.244], [7.926, 7.17, 3.108], [9.03, 2.295, 0.388], [7.141, 3.338, 2.588], [9.384, 9.903, 1.633], [8.672, 8.786, 6.795], [2.463, 8.627, 5.04], [4.07, 6.746, 7.058], [5.959, 5.642, 4.854], [4.17, 3.526, 4.708], [4.087, 7.251, 10.199], [7.51, 8.012, 0.009], [6.933, 2.638, 8.299], [2.452, 4.291, 7.153], [4.364, 10.013, 0.236], [9.27, 6.006, 5.262], [3.902, 1.74, 9.079], [5.586, 9.054, 8.396], [4.544, 0.731, 6.681], [0.82, 6.775, 2.793]], "Hf": [[2.187, 2.334, 1.514], [9.769, 1.728, 3.749], [6.97, 5.167, 0.305], [6.853, 2.047, 5.29], [0.989, 0.832, 7.106], [3.958, 5.11, 2.139], [4.551, 0.88, 3.288]], "O": [[5.02, 9.469, 6.692], [5.429, 6.922, 5.972], [7.406, 9.106, 8.146], [8.236, 3.103, 3.931], [6.149, 1.976, 2.974], [9.7, 6.823, 3.638], [7.901, 6.635, 9.381], [0.577, 6.952, 1.122], [8.091, 3.604, 1.116], [0.66, 9.654, 1.032], [2.535, 7.411, 6.326], [5.125, 3.044, 9.141], [1.165, 0.199, 8.959], [1.739, 9.985, 5.81], [2.732, 6.025, 9.87], [8.957, 1.193, 1.723], [8.369, 0.719, 4.836], [2.566, 3.754, 5.475], [0.88, 2.87, 3.007], [3.173, 3.872, 0.727], [7.585, 4.148, 9.045], [4.479, 7.645, 8.459], [4.463, 1.701, 5.168], [1.202, 5.427, 7.406], [10.356, 4.578, 5.052], [8.23, 8.969, 2.659], [4.95, 0.17, 9.097], [7.645, 5.893, 4.435], [2.493, 3.444, 8.792], [10.335, 10.291, 3.297], [3.123, 1.333, 7.503], [9.884, 7.507, 6.407], [9.54, 10.192, 7.442], [10.275, 5.072, 9.542], [0.169, 2.806, 7.804], [4.903, 9.832, 1.908], [8.055, 2.741, 6.755], [8.122, 1.57, 9.4], [5.79, 8.507, 10.279], [3.642, 2.96, 3.037], [6.038, 10.3, 4.401], [3.403, 1.192, 0.291], [6.158, 7.683, 3.568], [4.068, 7.077, 1.68], [1.916, 5.389, 3.081], [3.08, 8.822, 10.393], [6.06, 1.516, 7.151], [5.991, 4.604, 2.101], [0.138, 2.036, 5.544], [5.089, 5.611, 10.267], [0.404, 2.613, 0.251], [4.035, 8.845, 4.277], [4.359, 5.306, 4.092], [8.899, 5.159, 6.853], [3.97, 5.076, 7.574], [0.866, 7.794, 8.907], [2.562, 0.593, 2.698], [1.687, 8.217, 3.472], [8.636, 9.403, 0.012], [5.855, 3.873, 5.284], [7.599, 8.609, 5.444], [7.591, 6.8, 1.377]]}}, "run_times": ["melt and quench on the learned potential PET-MAD-S 1.6 (with VASP's single points, to correct its pressure), 6 runs (101 atoms): 6,317 to 6,946 s each on 4 vCPUs (AMD EPYC).", "r²SCAN+rVV10 relaxation in VASP, 6 runs (101 atoms): 208 to 394 s each on 16 vCPUs (AMD EPYC, Intel Xeon).", "r²SCAN response to a field in VASP, 4 runs (101 atoms): 672 to 1,228 s each on 16 vCPUs (AMD EPYC).", "r²SCAN+rVV10 force constants in VASP, 4 runs (101 atoms): 427 to 691 s each on 16 vCPUs (AMD EPYC, Intel Xeon).", "r²SCAN+rVV10 elastic constants in VASP, 6 runs (101 atoms): 571 to 875 s each on 16 vCPUs (AMD EPYC, Intel Xeon).", "HSE06 levels in VASP, 4 runs (101 atoms): 159 to 255 s each on 16 vCPUs (AMD EPYC).", "r²SCAN optical spectrum in VASP, 4 runs (101 atoms): 338 to 576 s each on 16 vCPUs (AMD EPYC)."]}